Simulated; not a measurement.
{"step": "PtF6* + H* → PtF5* + HF*", "face": "PtSi(011)", "about": "Part of a network of reactions for the thermal atomic layer deposition of PtSi on itself. The slab was cut from the crystal at rev-vdW-DF2's lattice (a = 5.657, b = 3.626, c = 5.967 Å), and is 8.2 Å thick, with its lowest 50% of atoms held and Si outermost. In rev-vdW-DF2 it had the lowest surface energy of 37 endings of 9 low-index faces that aren't polar, each in its smallest cell, at chemical potentials midway between those of the film's equilibria with its two neighbouring solids. In rev-vdW-DF2's tests of this slab with Cl, CO and an adatom, a finer k-mesh than the energies' moved an energy of adsorption by up to 0.02 eV (1.4%), and more held layers by 0.11 eV (9.7%), where the percentages are of those energies' mean size.", "method": "Plane-wave PAW DFT in our DFT code. rev-vdW-DF2 made the structures and vibrations, from starts that learned potentials proposed, and r²SCAN+rVV10, optB88-vdW and RPBE are single points on those structures. optB88-vdW is close kin to rev-vdW-DF2, so their agreement shows little, and RPBE has no dispersion, so it binds large fragments too weakly. A star marks what is adsorbed. Each fragment is alone in its cell on a clean face, where a film that grows is crowded and rough. Energies are electronic, with no zero-point energy unless they say so. The slab is Pt48Si48, with its lowest 48 atoms held, in a cell of 1.58 nm² by 25 Å, with a dipole correction. Its k-mesh is 2×2 shifted for structures and 2×2 shifted for energies, which are extrapolated from a Gaussian smearing of 0.2 eV. Each energy had a search for lower electronic states. rev-vdW-DF2's also tested for a magnet, and the other methods have spin only where it found one. Wavenumbers are with the slab held still, so by the reduced mass the stretch of a bond to one of its atoms is too low, by up to about half where that atom is much the lighter. Reactants and products are each at their lowest found, and apart, from runs that aren't among those timed here. For a metal complex that any cycle doses, a whole silane, H2, O2, O3 and N2O, that is only among the forms in which it lands from the gas. Atoms count as bonded within 1.22 times the sum of their covalent radii plus 0.1 Å, and hollows of different stacking aren't told apart.", "search": "The learned potential PET-MAD began 36 scans and 80 guesses with the bonds half made, and refined the lowest. Another learned potential climbed from 32 copies of the lowest tops. DFT tried 1 of the lowest paths, and a lower one may exist. Moves between sites and conformers are taken to be faster than the step. One calculator jumped between all these structures, which is the likely cause of any warning on its trajectory's energy.", "known_errors": ["Against 15 barriers of small molecules on Ru, Rh, Ir and NiAl, derived from measurements (three are those of functionals that match molecular beams, one of them RPBE), the mean absolute error was 0.41 eV (46% of the mean size) in rev-vdW-DF2, 0.50 (55%) in r²SCAN+rVV10, 0.35 (39%) in optB88-vdW and 0.16 (18%) in RPBE. On average rev-vdW-DF2 put the 7 from the gas 0.56 eV (77%) too low, the 5 splittings on the surface 0.29 eV (31%) too low and the 3 recombinations 0.28 eV (22%) too high. In rev-vdW-DF2, 29 differences between them of over 0.2 eV (0.87 on average) were 58% off, and 86% had the right sign. So rev-vdW-DF2 missed our pass mark (0.2 eV and 25%, with differences under 50% off and 85% right in sign). RPBE met it. Trends between faces are barely tested. No measured case had a halogen, a precursor or a large ligand, or was on Mo or a silicide.", "In all 26 whole reactions that were checked against tabulated enthalpies (of metal halides, carbonyls and RuO₄), all four methods put the way from the gaseous precursor to the film too far uphill, by a mean 1.6 to 1.9 eV a molecule (47% to 57% of the mean size). Their spread doesn't show this error, and how it's shared among the steps is unknown.", "A random 162 steps were searched again on PET-MAD alone, about three times as hard and from another seed. In rev-vdW-DF2 its top was over 0.1 eV lower (about 14% of a typical barrier) in 24, and that much higher in 11. Only 10 of the lower ones were converged saddles that lead to the products, and those were at most 0.5 eV lower.", "As a test of the program alone, VASP made r²SCAN+rVV10 single points on the same structures for 1099 steps of smaller fragments without spin. Its barriers differed from our DFT code's by a mean 0.004 eV (0.6% of their mean size), and by at most 0.03."], "outcome": "On the lowest proposed path DFT couldn't converge this step's saddle, so the barrier is only an estimate, which may be too high or too low. The top is no stationary point: DFT relaxed it with its reacting coordinates held where PET-MAD's path was highest, and with springs on any other bond within the adsorbate that was about to part. ", "reaction_energy_eV": {"rev-vdW-DF2": -0.28, "r²SCAN+rVV10": -0.04, "optB88-vdW": -0.23, "RPBE": -0.13, "range": "0.24 eV, 141% of their mean size (0.24 eV without RPBE)", "signs": "agree"}, "in_rev-vdW-DF2": {"apart": {"PtF6*": "F to 1 Si (×2)", "H*": "H to 1 Si", "PtF5*": "Pt to 1 Pt; F to 1 Si (×2)", "HF*": "no bond to the slab"}, "at_the_top": {"bonds_to_the_slab_Å": {"F3–Si(s)": [1.68], "F7–Si(s)": [1.68], "H8–Pt(s)": [1.69]}, "own_bonds_Å": {"Pt1–F2": 1.91, "Pt1–F3": 2.24, "Pt1–F4": 1.91, "Pt1–F5": 1.91, "Pt1–F6": 2.07, "Pt1–F7": 2.25}, "bader_charge_e": -1.71, "bader_charges_e": {"Pt1": 1.72, "F2": -0.51, "F3": -0.81, "F4": -0.47, "F5": -0.47, "F6": -0.61, "F7": -0.81, "H8": 0.26}, "work_function_eV": {"clean": 5.07, "with_it": 6.32}, "d_band_centre_of_the_bonded_atoms_when_clean_eV": -3.28, "largest_move_of_a_slab_atom_Å": 0.15, "wavenumbers_cm-1": "236i 31 49 63 84 93 115 137 163 175 187 196 224 229 241 251 477 493 506 561 574 603 614 1234", "structure_Å": "Pt1 0.00 0.00 2.58; F2 -1.07 1.15 3.67; F3 0.62 1.86 1.50; F4 -0.55 -1.61 3.45; F5 1.65 0.36 3.48; F6 1.16 -1.23 1.40; F7 -1.96 -0.34 1.55; H8 2.23 -1.05 0.48; Si(s) 0.41 2.14 -0.14; Si(s) -2.06 -0.44 -0.12; Pt(s) 2.95 -1.09 -1.05"}}, "notes": ["PtF6* is taken as it lands from the gas, with no full bond from its Pt to the slab. A form with one may be much lower, and may be the one in which it lands on another face.", "Past the top further bonds part, to give PtF* + HF* + 4 F*, so the path doesn't end at the equation's products, and any backward rate follows only from detailed balance."], "run_times": ["a search for a fragment's poses with the learned potential PET-MAD (103 atoms): 960 s on 16 vCPUs (AMD EPYC).", "a search for a step's saddles with the learned potential PET-MAD (104 atoms): 3,461 s on 16 vCPUs (AMD EPYC).", "rev-vdW-DF2 search for a saddle and its ends in our DFT code, with the learned potential PET-MAD choosing the steps (104 atoms): 4,798 s on 16 vCPUs (AMD EPYC).", "rev-vdW-DF2 relaxation of a slab in our DFT code (96 atoms): 43 s on 16 vCPUs (AMD EPYC).", "rev-vdW-DF2 single point on a slab in our DFT code, with a search for lower electronic states, 3 runs (96 to 104 atoms): 25 to 545 s each on 16 vCPUs (AMD EPYC, Intel Xeon).", "r²SCAN+rVV10 single point on a slab in our DFT code, with a search for lower electronic states, 2 runs (96 to 104 atoms): 137 to 152 s each on 16 vCPUs (AMD EPYC).", "optB88-vdW single point on a slab in our DFT code, with a search for lower electronic states, 2 runs (96 to 104 atoms): 42 to 93 s each on 16 vCPUs (AMD EPYC).", "RPBE single point on a slab in our DFT code, with a search for lower electronic states, 2 runs (96 to 104 atoms): 25 to 33 s each on 16 vCPUs (AMD EPYC).", "searches for saddles and their ends with a learned potential, and not DFT (104 atoms): 11 s on one shared H100.", "rev-vdW-DF2 force constants of an adsorbate by finite differences in our DFT code, 2 runs (104 atoms): 490 to 1,563 s each on 16 vCPUs (AMD EPYC, Intel Xeon)."]}